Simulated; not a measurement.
{"formula": "Ba4SbP", "space_group": "P4/mmm", "property": "electric field gradients and quadrupole couplings", "method": {"name": "r²SCAN+rVV10", "program": "dft", "known_error": "In our tests on 74 crystals, 83 quadrupole couplings of various elements lay typically 10% from the measured ones, and within 25% four times in five, though small ones can be far off."}, "notes": ["The gradients are for atoms at rest. Vzz is the tensor's principal value of largest size. A coupling is the size of eQVzz/h, for the isotope's tabulated quadrupole moment Q (Stone, IAEA, INDC(NDS)-0833, 2021).", "Spin–orbit coupling is left out, which can move the gradients at and beside Sb. In our tests it moved some heavy elements' by next to nothing, and Bi's in Bi₂Se₃ by over half."], "caution": "Some of these results are doubtful; see the notes after them.", "values": {"sites": {"Ba": {"Vzz_1e21_V_per_m2": -1.45, "asymmetry": 0.72, "isotope": "137Ba", "quadrupole_coupling_size_MHz": 8.26, "highest_NQR_line_MHz": 4.47}, "Sb": {"Vzz_1e21_V_per_m2": -0.68, "asymmetry": 0.0, "Vzz_axis": "along c", "isotope": "121Sb", "quadrupole_coupling_size_MHz": 8.98, "highest_NQR_line_MHz": 2.69}, "P": {"Vzz_1e21_V_per_m2": 0.09, "asymmetry": 0.0}}}, "structure": {"cell": {"a": 5.574, "c": 7.95}, "sites": [["Ba", "4i", 0, 0.5, 0.2715], ["Sb", "1a", 0, 0, 0], ["P", "1d", 0.5, 0.5, 0.5]], "relaxed_in": "r²SCAN+rVV10", "starting_structure": "a calculated one from the Alexandria database"}, "ground_state": {"method": "r²SCAN+rVV10", "program": "dft", "energy_above_hull_meV_per_atom": 52, "magnetic_order": "none"}, "notes_on_the_results": {"notes": ["By Löwdin's projections, Sb's p orbital along the axis of Vzz holds 1.29 electrons, and the two across it 1.32 each on average. These counts move charge from anions to cations, so they compare only between sites with like neighbours, and to about 0.03 electron. In our tests an imbalance of under 0.2 electron followed the gradient poorly.", "At Ba and P, a coarser mesh of k-points may change the gradient by up to a quarter, or by 0.04 × 10²¹ V/m² where it is small."]}, "run_times": {"this_property": ["r²SCAN+rVV10 single point with electric field gradients (6 atoms, 1,694 k-points): 17 s on 16 vCPUs (AMD EPYC).", "r²SCAN+rVV10 single point with electric field gradients (6 atoms, 768 k-points): 24 s on 4 vCPUs (AMD EPYC).", "r²SCAN+rVV10 single point (6 atoms, 392 k-points): 20 s on 4 vCPUs (AMD EPYC).", "Together these used 7.5 vCPU-minutes."]}}